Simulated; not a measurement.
{"formula": "HgNp2I6", "space_group": "P-31m", "property": "band gap", "method": {"name": "HSE06, without phonons or spin–orbit coupling", "program": "dft", "known_error": "We have no test on such magnets, and in our tests on four magnetic dioxides of actinides HSE06 missed the measured gap by 0.3 eV on average."}, "notes": ["HSE06's band edges were sought on its k-mesh, at points where the ground state's bands lie at or near their edges, and where its own levels pointed to a narrower gap. So a place that symmetry doesn't fix is usually taken from those bands, and is only rough.", "Spin–orbit coupling, which is left out, splits a partly filled f shell, and may change this gap markedly.", "Coordinates of k are in the reciprocal axes of the conventional cell.", "The remaining notes are on the crystal's structure and ground state.", "A partly filled 5f shell has several states in r²SCAN, and a calculation can end in one that is up to 0.1 eV per atom above the lowest, with another gap and another ranking of the magnetic orders.", "The ground state's moments on neptunium are the spins alone, without the orbital moments that spin–orbit coupling brings. The real moments on neptunium, and their order, may be quite different, or they may vanish.", "r²SCAN puts the filled 5f levels of neptunium too high and the empty ones too low, so the real gap may be much wider than r²SCAN's, as it was by 1.5 to 2 eV in our tests of three dioxides.", "r²SCAN+rVV10 can choose the wrong magnetic order, or give one to a crystal that really has none."], "caution": "Some of these results are doubtful; see the notes after them.", "structure": {"cell": {"a": 8.052, "c": 7.601}, "sites": [["Hg", "1a", 0, 0, 0], ["Np", "2d", "1/3", "2/3", 0.5], ["I", "6k", 0.373, 0, 0.2611]], "relaxed_in": "r²SCAN+rVV10", "starting_structure": "a calculated one from the Alexandria database"}, "values": {"band_gap_eV": 2.46, "gap_type": "indirect, but nearly direct", "valence_top_at": "A", "conduction_bottom_at": "near k = (0.33, 0, 0)", "least_direct_gap_eV": 2.47, "least_direct_gap_at": "A", "band_gap_with_spin_orbit_eV": null}, "ground_state": {"method": "r²SCAN+rVV10", "program": "dft", "energy_above_hull_meV_per_atom": 106, "band_gap_eV": 1.41, "band_gap_with_spin_orbit_eV": 1.48, "magnetic_order": "antiferromagnetic"}, "notes_on_the_results": {"notes": ["HSE06's state is the lower of two that were found with the d or f orbitals filled differently, by 199 meV per atom.", "HSE06 with spin–orbit coupling isn't set up here for magnets. The change that the coupling makes in r²SCAN+rVV10 would leave a gap of 2.53 eV, but what it does to this partly filled shell there needn't hold in HSE06.", "The remaining notes are on the crystal's structure and ground state.", "The crystal's relaxation moved far from the starting structure.", "The crystal's strongest bonds, judged by their lengths, formed layers before its relaxation, and now form a three-dimensional network."]}, "run_times": {"this_property": ["HSE06 single point with band energies (9 atoms, 3×3×3 k-mesh, bands at 4 k-points, spin-polarised): 9.3 min on 16 vCPUs (Intel Xeon).", "HSE06 single point with band energies (9 atoms, 3×3×3 k-mesh, bands at 4 k-points, spin-polarised): 5.5 min on 32 vCPUs (Intel Xeon).", "PBEsol+U single point, 2 runs (9 atoms, 2×2×2 k-mesh, spin-polarised): 13 s to 2.0 min each on 4 vCPUs (Intel Xeon).", "PBEsol+U search for the lowest filling of the orbitals (9 atoms, 2×2×2 k-mesh, spin-polarised, light settings): 99 s on 4 vCPUs (Intel Xeon).", "Together these used 5.7 vCPU-hours."]}}